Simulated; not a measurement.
{"formula": "Ta0.5Nb0.5Ge2", "space_group": "P6_222", "property": "random alloy", "of": {"alloy": "Ta1-xNbxGe2", "x": 0.5}, "method": {"name": "r²SCAN on a special quasirandom cell of 54 atoms, at 0 K and without the entropy of mixing", "program": "The DFT code, and icet 4.0 for the arrangement", "known_error": "We have no test on such alloys, and in our tests on eight alloys of two metals, the mixing energy missed the measured or fitted one by 17 meV per atom on average, and by 48 in Cu–Au."}, "notes": ["Neither end member was found to have moments, and the cell was calculated without spin.", "The distances are means over each shared site's 10 nearest atoms.", "The formation energy is relative to bcc Nb, bcc Ta and diamond Ge."], "values": {"mixing_energy_meV_per_atom": -0.9, "interaction_parameter_eV_per_shared_site": -0.011, "formation_energy_eV_per_atom": -0.264, "density_g_per_cm3": 9.7, "volume_Å3_per_atom": 16.09, "volume_above_vegards_law_percent": 0.0, "mean_nearest_neighbour_distances_Å": {"Ta–Ge": 2.8, "Nb–Ge": 2.79}}, "structure": {"cell": {"a": 4.974, "c": 6.76}, "sites": [[{"Ta": 0.5, "Nb": 0.5}, "3c", 0.5, 0, 0], ["Ge", "6i", 0.1634, 0.3268, 0]], "relaxed_in": "r²SCAN", "starting_structure": "one between the relaxed TaGe2 and NbGe2, both begun in the structure of TaGe2, which is a measured one from the Crystallography Open Database"}, "ground_state": {"method": "r²SCAN", "program": "dft", "energy_above_hull_meV_per_atom": 12}, "notes_on_the_results": {"notes": ["Among measured and predicted phases the hull is of NbGe2 (P6_222), Ta5Ge3 (I4/mcm) and Ge, and lies 13 meV per atom below the end members in this structure, from which the mixing energy is taken.", "The mixing energy takes the end members on the cell's own k-points, and would be −0.2 meV per atom with them on their usual meshes. In our tests on small cells of metals, the k-points left errors of up to 4 meV per atom in the mixing energy.", "The structure is the supercell's average, in TaGe2's symmetry, and the atoms lie up to 0.02 Å from its sites. A learned potential took the relaxation's first steps, and DFT finished it."]}, "run_times": {"this_property": ["r²SCAN single point, 12 runs: from 9 s (9 atoms, 288 k-points, light settings) to 74 s (18 atoms, 144 k-points, spin-polarised, light settings) on 4 vCPUs, summing to 6.1 min.", "r²SCAN relaxation, 2 runs (9 atoms): 14 s (800 k-points, 4 steps) and 21 s (384 k-points, 5 steps) on 4 vCPUs.", "r²SCAN single point with band energies (9 atoms, 384 k-points, bands at 146 k-points): 1.7 min on 4 vCPUs (AMD EPYC 7571).", "r²SCAN single point with density of states (9 atoms, 180 k-points, 1,440-point k-mesh for the density of states): 53 s on 4 vCPUs (AMD EPYC 7R43).", "r²SCAN+SOC single point with density of states (9 atoms, 180 k-points, 1,440-point k-mesh for the density of states): 2.2 min on 4 vCPUs (Intel Xeon Platinum 8375C).", "The learned potential PET-MAD, first guess at the structure, which DFT may not use (9 atoms): 11 s on 4 vCPUs (AMD EPYC).", "r²SCAN single point, 11 runs: from 8 s (9 atoms, 288 k-points, light settings) to 33 s (9 atoms, 294 k-points, spin-polarised, light settings) on 4 vCPUs (AMD EPYC), summing to 3.3 min.", "r²SCAN single point, 4 runs: from 12 s (18 atoms, 147 k-points, spin-polarised, light settings) to 3.4 min (54 atoms, 108 k-points) on 16 vCPUs (AMD EPYC), summing to 4.2 min.", "r²SCAN relaxation (9 atoms, 384 k-points, 5 steps): 19 s on 4 vCPUs (AMD EPYC).", "r²SCAN relaxation, 2 runs (4 steps): 12 s (9 atoms, 800 k-points) and 3.1 min (54 atoms, 60 k-points) on 16 vCPUs (AMD EPYC).", "r²SCAN single point with band energies (9 atoms, 384 k-points, bands at 146 k-points): 34 s on 4 vCPUs (AMD EPYC).", "The learned potential PET-MAD, relaxations of the shaken end members, with the choice of their supercell (54 atoms): 29 s on 4 vCPUs (AMD EPYC).", "icet and the learned potential PET-MAD, search for a special quasirandom structure, and its relaxation to start DFT from (54 atoms): 25 s on 4 vCPUs (Intel Xeon).", "Together these used 3.1 vCPU-hours.", "Of these, the runs added for a random alloy's supercell (methods run: r²SCAN, a learned potential) used 2.9 vCPU-hours.", "A calculation may also rest on runs that weren't added for it.", "Its runs, timed or not, include those on its pure end members."]}}